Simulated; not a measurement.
{"formula": "Ca8Pd2Zn", "space_group": "Cm", "property": "orbital make-up of the electronic states", "method": {"name": "r²SCAN, with Löwdin's projections of the states", "program": "our DFT code", "known_error": "In our tests on 61 crystals, our DFT code and VASP agreed within 0.05 eV on a centre and 1 point on a share nine times in ten, but another choice of orbitals often changes a share by 10 to 60% of itself, and typically moves a centre by 0.1 eV, or by 0.3 for an early metal's d and 0.7 for a metal's p."}, "notes": ["Our DFT code projects the states on free atoms' orbitals, made orthogonal by Löwdin's method, and our own script averages over energy, so counts and shares are approximate.", "A shell's centre is the mean energy of the middle 80% of its filled states, over all its element's atoms, and its marks are the means around their 10% and 90% points. Its count includes its share of the bonds, so a formally empty shell has one too.", "In our tests against measurement (in arXiv:1505.05245 and arXiv:2007.11150), r²SCAN put the d states of Zn and Cd 1.6 to 3.2 eV too high.", "Energies are from the Fermi level, and states are counted down to −12 eV, or −17 for Zn 3d. A shell may have gaps between its marks, so its centre is a mean and needn't be a level. Weight in a distant band can pull a mark far out, and the centre too.", "Densities of states are of both spins, and are converged to about 5%, except beside narrow peaks and in dips. Those at the Fermi level are averaged over about 0.1 eV, so beside a steep edge they take in its tail.", "The empty d shell of Ca is projected on for the shares, and not for the counts.", "The d shell of Ca is wide enough to take in part of the neighbours' states, so its weight at the Fermi level can be too high."], "caution": "Some of these results are doubtful; see the notes after them.", "structure": {"cell": {"a": 9.016, "b": 13.32, "c": 6.001, "beta": 105.3}, "sites": [["Ca", "2a", 0, 0, 0], ["Ca", "2a", 0.2578, 0, 0.6096], ["Ca", "4b", 0.1257, 0.2672, 0.8013], ["Ca", "4b", 0.3279, 0.3677, 0.3877], ["Ca", "4b", 0.4271, 0.1332, 0.2075], ["Pd", "4b", 0.1295, 0.1863, 0.3066], ["Zn", "2a", 0.6277, 0, 0.9236]], "relaxed_in": "r²SCAN", "starting_structure": "a calculated one from the Alexandria database"}, "values": {"filled_shells": {"Pd 4d": {"electrons_per_atom": 9.7, "centre_eV": -3.02, "lower_mark_eV": -3.2, "upper_mark_eV": -2.8}, "Zn 3d": {"electrons_per_atom": 10.0, "centre_eV": -7.13, "lower_mark_eV": -7.2, "upper_mark_eV": -7.1}}, "states_at_the_fermi_level_per_eV_per_atom": 0.74, "mean_states_per_eV_per_atom_in_ranges_from_the_fermi_level": {"−1.5 to 0 eV": 0.53, "−0.3 to 0 eV": 0.66, "0 to 0.3 eV": 0.69, "0 to 1.5 eV": 1.02}, "shares_at_the_fermi_level_percent": {"Ca 3d": 58, "Pd 4d": 2, "the rest": 40}, "states_at_the_fermi_level_per_eV_per_atom_of_its_element": {"Ca 3d": 0.59, "Pd 4d": 0.072, "Zn 3d": 0.004}}, "ground_state": {"method": "r²SCAN", "program": "our DFT code", "energy_above_hull_meV_per_atom": 73, "magnetic_order": "none"}, "notes_on_the_results": {"notes": ["Within 1.5 eV of the Fermi level the density of states, per eV and atom and averaged over about 0.1 eV, is highest (1.52) at +1.35 eV. Within 1.5 eV of the Fermi level it is lowest (0.38) at −1.10 eV.", "The rest of the states lies in shells that aren't named, such as most elements' outer s, or in no orbital, as between the atoms. At the Fermi level it is so large that the named shells are a poor description. Most metals' empty p shells aren't projected on, so their neighbours' counts and shares take in part of that weight."]}, "run_times": {"this_property": ["Our DFT code, r²SCAN single point with density of states, 2 runs (11 atoms, 150 k-points, 972-point k-mesh for the density of states): 1.7 to 1.8 min each on 16 vCPUs (AMD EPYC).", "Of these, the runs added for the analysis of the shells (methods run: r²SCAN) used 28 vCPU-minutes.", "Of these, the runs added for the analysis of the Fermi level (methods run: r²SCAN) used 27 vCPU-minutes.", "A calculation may also rest on runs that weren't added for it."]}}